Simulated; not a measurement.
{"formula": "Pr2Si2O7", "space_group": "P2_1/c", "property": "electric field gradients and quadrupole couplings", "method": {"name": "r²SCAN", "program": "our DFT code", "known_error": "In our tests on 74 crystals, 83 quadrupole couplings of various elements lay typically 10% from the measured ones, and within 25% four times in five, though small ones can be far off."}, "notes": ["The gradients are for atoms at rest. Vzz is the tensor's principal value of largest size. A coupling is the size of eQVzz/h, for the isotope's tabulated quadrupole moment Q (Stone, IAEA, INDC(NDS)-0833, 2021). A site's number counts its element's sites in the structure's order.", "Any hyperfine field from the 4f moments of Pr is left out.", "The remaining notes are on the crystal's structure and ground state.", "Pr is calculated as trivalent, with its 4f electrons held in the core, so their moment and levels are left out. Its PAW file is pslibrary's, regenerated with an added f projector that was set by agreement with VASP.", "Pr's filled 4f level can really lie above the anions' bands, and narrow the gap greatly.", "The gap in r²SCAN is usually too narrow, unless a real 4f level lies inside it."], "caution": "Some of these results are doubtful; see the notes after them.", "values": {"sites": {"Pr1": {"Vzz_1e21_V_per_m2": null}, "Pr2": {"Vzz_1e21_V_per_m2": null}, "Si1": {"Vzz_1e21_V_per_m2": 1.52, "asymmetry": 0.97}, "Si2": {"Vzz_1e21_V_per_m2": -0.87, "asymmetry": 0.47}, "O1": {"Vzz_1e21_V_per_m2": 3.6, "asymmetry": 0.15, "Vzz_axis": "towards a neighbouring Si", "isotope": "17O", "quadrupole_coupling_size_MHz": 2.23, "highest_NQR_line_MHz": 0.666}, "O2": {"Vzz_1e21_V_per_m2": 3.45, "asymmetry": 0.25, "Vzz_axis": "towards a neighbouring Si", "isotope": "17O", "quadrupole_coupling_size_MHz": 2.14, "highest_NQR_line_MHz": 0.633}, "O3": {"Vzz_1e21_V_per_m2": 2.88, "asymmetry": 0.26, "Vzz_axis": "towards a neighbouring Si", "isotope": "17O", "quadrupole_coupling_size_MHz": 1.78, "highest_NQR_line_MHz": 0.528}, "O4": {"Vzz_1e21_V_per_m2": 3.68, "asymmetry": 0.16, "Vzz_axis": "towards a neighbouring Si", "isotope": "17O", "quadrupole_coupling_size_MHz": 2.28, "highest_NQR_line_MHz": 0.68}, "O5": {"Vzz_1e21_V_per_m2": 3.87, "asymmetry": 0.38, "Vzz_axis": "towards a neighbouring Si", "isotope": "17O", "quadrupole_coupling_size_MHz": 2.39, "highest_NQR_line_MHz": 0.699}, "O6": {"Vzz_1e21_V_per_m2": 7.48, "asymmetry": 0.43, "Vzz_axis": "at 22° to its shortest bond (to Si)", "isotope": "17O", "quadrupole_coupling_size_MHz": 4.63, "highest_NQR_line_MHz": 1.34}, "O7": {"Vzz_1e21_V_per_m2": 3.38, "asymmetry": 0.41, "Vzz_axis": "towards a neighbouring Si", "isotope": "17O", "quadrupole_coupling_size_MHz": 2.09, "highest_NQR_line_MHz": 0.608}}}, "structure": {"cell": {"a": 5.425, "b": 8.727, "c": 14.139, "beta": 112.29}, "sites": [["Pr", "4e", 0.0188, 0.1894, 0.2681], ["Pr", "4e", 0.3478, 0.1066, 0.5893], ["Si", "4e", 0.2982, 0.7452, 0.0268], ["Si", "4e", 0.407, 0.5055, 0.6793], ["O", "4e", 0.0752, 0.6538, 0.0565], ["O", "4e", 0.2415, 0.7369, 0.9067], ["O", "4e", 0.2433, 0.5862, 0.7409], ["O", "4e", 0.2761, 0.0277, 0.7519], ["O", "4e", 0.3195, 0.1717, 0.1729], ["O", "4e", 0.3344, 0.5789, 0.5663], ["O", "4e", 0.4258, 0.1442, 0.4201]], "relaxed_in": "r²SCAN", "starting_structure": "a measured one from the Crystallography Open Database"}, "ground_state": {"method": "r²SCAN", "program": "our DFT code", "energy_above_hull_meV_per_atom": 0, "magnetic_order_without_4f_moments": "none"}, "notes_on_the_results": {"notes": ["In 10²¹ V/m², Vzz comes out as −10.6 (asymmetry 0.80) at Pr1 and −8.62 (asymmetry 0.65) at Pr2. That isn't given as a value, since the 4f electrons are frozen as a round shell, which leaves out their own gradient.", "By Löwdin's projections, O4's p orbital along the axis of Vzz holds 1.65 electrons, and the two across it 1.73 each on average; O5's p orbital along the axis of Vzz holds 1.64 electrons, and the two across it 1.74 each on average; O6's p orbital along the axis of Vzz holds 1.59 electrons, and the two across it 1.80 each on average. These counts move charge from anions to cations, so they compare only between sites with like neighbours, and to about 0.03 electron. In our tests such counts followed large changes of a gradient, but not always those of about 10%.", "Where the asymmetry is near 1, Vzz's sign and axis say little.", "The remaining notes are on the crystal's structure and ground state.", "Only estimates put some other structures of this formula higher, so one may still be lower. They rest partly on a stored DFT result in VASP's r²SCAN, shifted by a fit to the scale of our DFT code's r²SCAN, and partly on a structure that a learned potential relaxed, and DFT didn't."]}, "run_times": {"this_property": ["Our DFT code, r²SCAN single point with electric field gradients (44 atoms, 60 k-points): 18 s on 16 vCPUs (AMD EPYC).", "Our DFT code, r²SCAN single point (44 atoms, 60 k-points): 31 s on 16 vCPUs (AMD EPYC).", "Together these used 13 vCPU-minutes."]}}